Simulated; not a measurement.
{"material": "GaN/Al₀.₁₈₇₅Ga₀.₈₁₂₅N on GaN(0001)", "family": "junctions of wurtzite nitrides and oxides", "design": {"substrate": "GaN", "face": "0001", "first": "GaN", "second": "Al0.1875Ga0.8125N"}, "junction": "GaN/Al₀.₁₈₇₅Ga₀.₈₁₂₅N on GaN(0001)", "substrate": "GaN", "face": "0001", "method": "VASP. Each layer is strained to the substrate's lattice and relaxed in r²SCAN+rVV10. Its band edges are HSE06's, plus the shift that spin–orbit coupling gives the valence edge in r²SCAN. A superlattice of the two, relaxed in r²SCAN, lines them up. An alloy's conduction edge is the centre of its lowest unfolded valley.", "check_against_measurements": {"summary": "Against ten measured wurtzite junctions, all with GaN or ZnO as one side, changes in the barrier for holes were worse than predicting none. That comes from ScAlN on GaN, which missed a second-hand value (Jin et al., 2020, as quoted by Lonergan et al., 2026) by 0.79 eV. Our DFT code gives the same barrier within 0.01, and the cause is unchecked. Scandium was left out of these rules after that was seen. The other nine missed by 0.07 on average, where their measured barriers average only 0.11 and none is over 0.25, so they miss the bar too. Of four barriers for electrons, two came out at about half the measured value, and one at over twice it. Larger barriers are unchecked, and the gaps weren't scored.", "properties": {"barrier for electrons": {"bar": "missed, with only four measured junctions against the six needed, which were 0.18 eV off on barriers that average 0.33", "least_change_taken_as_resolved": "0.35 eV"}, "barrier for holes": {"bar": "missed, with an error in a change of 0.25 eV, or 0.09 without one junction with scandium, where predicting no change has 0.17 and the bar is half of that", "least_change_taken_as_resolved": "0.35 eV"}}, "failed": {"barrier for holes, counting one junction with scandium, which was then left out of the family": "an error in a change of 0.25 eV, against a bar of 0.09 and 0.17 for predicting no change"}}, "limits": "The atoms are at rest and the interfaces abrupt. Each layer is taken as coherent and uniform, whether or not it could be grown so. This method's gaps are mostly too small, by up to about 0.3 eV in cubic III–V compounds, 0.5 in cubic II–VI ones and 0.9 in ZnO, so it can close a narrow gap that is really open. On this polar face the layers' polarisation gives them fields. The barriers are the steps at the interfaces, without those. An alloy's small cell can split its top valence bands without any strain, which lifts its valence edge. The small cell also mixes the valleys, so the conduction edge can lie 0.3 eV above the cell's lowest level, and is then uncertain by about 0.1. The line-up is the mean over two cuts of the alloy's cell, of which the first is shown.", "definition": "A barrier is the step in energy that a carrier meets in passing from the first layer into the second, as the mean of the superlattice's two interfaces. For electrons it is the second layer's conduction edge less the first's, and for holes the first layer's valence edge less the second's.", "barriers_eV": {"HSE06": {"electrons": 0.202, "holes": 0.149}, "HSE06 with spin–orbit coupling": {"electrons": 0.202, "holes": 0.148}}, "alignment_as_calculated": "of type I, with both carriers in the first layer, though its smaller barrier is near enough to zero for the method's error to change the type", "fields_along_0001_in_the_superlattices_layers_MV_per_cm": [-0.8, 0.7], "first_layer": {"material": "GaN", "cell": "four atoms", "unstrained_a_by_Vegards_law_A": 3.182, "mean_strain_in_plane_percent": 0.0, "strain_along_growth_axis_percent": -0.0, "mean_tensile_stress_in_plane_GPa": 0.0, "mean_bond_lengths_A": {"Ga–N": 1.947}, "band_gap_eV": {"HSE06": 3.224, "HSE06 with spin–orbit coupling": 3.223}, "HSE06_valleys_above_conduction_edge_eV": {"Γ": [-0.0], "U": [2.18, 2.18, 2.18], "K": [3.11], "M": [3.15, 3.15, 3.15]}, "r2SCAN_splitting_of_top_two_valence_bands_eV": 0.004, "structure_before_relaxing": {"cell_A": [[3.182, 0.0, 0.0], [-1.591, 2.756, 0.0], [0.0, 0.0, 5.181]], "symbols": ["Ga", "N", "Ga", "N"], "positions_A": [[0.0, 1.837, 1.295], [0.0, 1.837, 3.238], [1.591, 0.919, 3.886], [1.591, 0.919, 0.648]]}, "structure_after_relaxing": {"cell_A": [[3.182, 0.0, 0.0], [-1.591, 2.756, 0.0], [0.0, 0.0, 5.181]], "symbols": ["Ga", "N", "Ga", "N"], "positions_A": [[0.0, 1.837, 1.291], [0.0, 1.837, 3.243], [1.591, 0.919, 3.881], [1.591, 0.919, 0.652]]}}, "second_layer": {"material": "Al0.1875Ga0.8125N", "cell": "one special quasirandom structure of 32 atoms", "unstrained_a_by_Vegards_law_A": 3.167, "mean_strain_in_plane_percent": 0.47, "strain_along_growth_axis_percent": -0.15, "mean_tensile_stress_in_plane_GPa": 2.3, "mean_bond_lengths_A": {"Al–N": 1.901, "Ga–N": 1.951}, "band_gap_eV": {"HSE06": 3.575, "HSE06 with spin–orbit coupling": 3.572}, "HSE06_valleys_above_conduction_edge_eV": {"Γ": [0.0], "U": [1.95, 1.97, 1.95], "K": [2.77], "M": [2.78, 2.81, 2.78]}, "r2SCAN_splitting_of_top_two_valence_bands_by_strain_and_the_cells_low_symmetry_eV": 0.005, "structure_before_relaxing": {"cell_A": [[6.364, 0.0, 0.0], [-3.182, 5.511, 0.0], [0.0, 0.0, 10.255]], "symbols": ["Al", "N", "Ga", "N", "Ga", "N", "Ga", "N", "Ga", "N", "Ga", "N", "Ga", "N", "Ga", "N", "Al", "N", "Ga", "N", "Ga", "N", "Ga", "N", "Ga", "N", "Al", "N", "Ga", "N", "Ga", "N"], "positions_A": [[0.0, 1.837, 1.282], [0.0, 1.837, 3.205], [1.591, 0.919, 3.846], [1.591, 0.919, 0.641], [0.0, 1.837, 6.409], [0.0, 1.837, 8.332], [1.591, 0.919, 8.973], [1.591, 0.919, 5.768], [-1.591, 4.593, 1.282], [-1.591, 4.593, 3.205], [0.0, 3.674, 3.846], [0.0, 3.674, 0.641], [-1.591, 4.593, 6.409], [-1.591, 4.593, 8.332], [0.0, 3.674, 8.973], [0.0, 3.674, 5.768], [3.182, 1.837, 1.282], [3.182, 1.837, 3.205], [4.773, 0.919, 3.846], [4.773, 0.919, 0.641], [3.182, 1.837, 6.409], [3.182, 1.837, 8.332], [4.773, 0.919, 8.973], [4.773, 0.919, 5.768], [1.591, 4.593, 1.282], [1.591, 4.593, 3.205], [3.182, 3.674, 3.846], [3.182, 3.674, 0.641], [1.591, 4.593, 6.409], [1.591, 4.593, 8.332], [3.182, 3.674, 8.973], [3.182, 3.674, 5.768]]}, "structure_after_relaxing": {"cell_A": [[6.364, 0.0, 0.0], [-3.182, 5.511, 0.0], [0.0, 0.0, 10.269]], "symbols": ["Al", "N", "Ga", "N", "Ga", "N", "Ga", "N", "Ga", "N", "Ga", "N", "Ga", "N", "Ga", "N", "Al", "N", "Ga", "N", "Ga", "N", "Ga", "N", "Ga", "N", "Al", "N", "Ga", "N", "Ga", "N"], "positions_A": [[-0.0, 1.835, 1.272], [-0.0, 1.837, 3.161], [1.592, 0.925, 3.822], [1.594, 0.958, 0.695], [0.0, 1.835, 6.41], [-0.0, 1.834, 8.36], [1.593, 0.921, 8.998], [1.591, 0.921, 5.773], [-1.593, 4.591, 1.283], [-1.626, 4.573, 3.236], [-0.0, 3.668, 3.833], [0.0, 3.636, 0.672], [-1.598, 4.591, 6.399], [-1.593, 4.596, 8.357], [-0.0, 3.674, 8.986], [0.0, 3.672, 5.783], [3.182, 1.838, 1.283], [3.182, 1.879, 3.182], [4.772, 0.925, 3.822], [4.77, 0.958, 0.695], [3.182, 1.842, 6.401], [3.182, 1.837, 8.351], [4.771, 0.921, 8.998], [4.773, 0.921, 5.773], [1.593, 4.591, 1.283], [1.626, 4.573, 3.236], [3.182, 3.668, 3.828], [3.182, 3.633, 0.667], [1.598, 4.591, 6.399], [1.593, 4.596, 8.357], [3.182, 3.672, 8.988], [3.182, 3.671, 5.726]]}}, "superlattice_before_relaxing": {"cell_A": [[6.364, 0.0, 0.0], [-3.182, 5.511, 0.0], [0.0, 0.0, 30.946]], "symbols": ["Ga", "N", "Ga", "N", "Ga", "N", "Ga", "N", "Ga", "N", "Ga", "N", "Ga", "N", "Ga", "N", "Ga", "N", "Ga", "N", "Ga", "N", "Ga", "N", "Ga", "N", "Ga", "N", "Ga", "N", "Ga", "N", "Ga", "N", "Ga", "N", "Ga", "N", "Ga", "N", "Ga", "N", "Ga", "N", "Ga", "N", "Ga", "N", "Al", "N", "Ga", "N", "Ga", "N", "Ga", "N", "Ga", "N", "Ga", "N", "Ga", "N", "Ga", "N", "Al", "N", "Ga", "N", "Ga", "N", "Ga", "N", "Ga", "N", "Al", "N", "Ga", "N", "Ga", "N", "Al", "N", "Ga", "N", "Ga", "N", "Ga", "N", "Al", "N", "Ga", "N", "Ga", "N", "Al", "N"], "positions_A": [[0.0, 1.837, 1.291], [-0.0, 1.837, 3.243], [1.591, 0.919, 3.881], [1.591, 0.919, 0.652], [0.0, 1.837, 6.471], [-0.0, 1.837, 8.423], [1.591, 0.919, 9.062], [1.591, 0.919, 5.833], [0.0, 1.837, 11.652], [-0.0, 1.837, 13.604], [1.591, 0.919, 14.243], [1.591, 0.919, 11.014], [-1.591, 4.593, 1.291], [-1.591, 4.593, 3.243], [-0.0, 3.674, 3.881], [0.0, 3.674, 0.652], [-1.591, 4.593, 6.471], [-1.591, 4.593, 8.423], [-0.0, 3.674, 9.062], [0.0, 3.674, 5.833], [-1.591, 4.593, 11.652], [-1.591, 4.593, 13.604], [-0.0, 3.674, 14.243], [0.0, 3.674, 11.014], [3.182, 1.837, 1.291], [3.182, 1.837, 3.243], [4.773, 0.919, 3.881], [4.773, 0.919, 0.652], [3.182, 1.837, 6.471], [3.182, 1.837, 8.423], [4.773, 0.919, 9.062], [4.773, 0.919, 5.833], [3.182, 1.837, 11.652], [3.182, 1.837, 13.604], [4.773, 0.919, 14.243], [4.773, 0.919, 11.014], [1.591, 4.593, 1.291], [1.591, 4.593, 3.243], [3.182, 3.674, 3.881], [3.182, 3.674, 0.652], [1.591, 4.593, 6.471], [1.591, 4.593, 8.423], [3.182, 3.674, 9.062], [3.182, 3.674, 5.833], [1.591, 4.593, 11.652], [1.591, 4.593, 13.604], [3.182, 3.674, 14.243], [3.182, 3.674, 11.014], [-0.0, 1.835, 16.814], [-0.0, 1.837, 18.704], [1.592, 0.925, 19.364], [1.594, 0.958, 16.237], [0.0, 1.835, 21.953], [-0.0, 1.834, 23.903], [1.593, 0.921, 24.54], [1.591, 0.921, 21.316], [-1.593, 4.591, 16.826], [-1.626, 4.573, 18.779], [-0.0, 3.668, 19.376], [0.0, 3.636, 16.215], [-1.598, 4.591, 21.942], [-1.593, 4.596, 23.9], [-0.0, 3.674, 24.528], [-0.0, 3.672, 21.326], [3.182, 1.838, 16.825], [3.182, 1.879, 18.724], [4.772, 0.925, 19.364], [4.77, 0.958, 16.237], [3.182, 1.842, 21.943], [3.182, 1.837, 23.894], [4.771, 0.921, 24.54], [4.773, 0.921, 21.316], [1.593, 4.591, 16.826], [1.626, 4.573, 18.779], [3.182, 3.668, 19.371], [3.182, 3.633, 16.21], [1.598, 4.591, 21.942], [1.593, 4.596, 23.9], [3.182, 3.672, 24.531], [3.182, 3.671, 21.269], [-0.0, 1.835, 27.083], [-0.0, 1.837, 28.973], [1.592, 0.925, 29.633], [1.594, 0.958, 26.506], [-1.593, 4.591, 27.095], [-1.626, 4.573, 29.047], [-0.0, 3.668, 29.644], [0.0, 3.636, 26.484], [3.182, 1.838, 27.094], [3.182, 1.879, 28.993], [4.772, 0.925, 29.633], [4.77, 0.958, 26.506], [1.593, 4.591, 27.095], [1.626, 4.573, 29.047], [3.182, 3.668, 29.639], [3.182, 3.633, 26.479]]}, "superlattice_after_relaxing": {"cell_A": [[6.364, 0.0, 0.0], [-3.182, 5.511, 0.0], [0.0, 0.0, 30.946]], "symbols": ["Ga", "N", "Ga", "N", "Ga", "N", "Ga", "N", "Ga", "N", "Ga", "N", "Ga", "N", "Ga", "N", "Ga", "N", "Ga", "N", "Ga", "N", "Ga", "N", "Ga", "N", "Ga", "N", "Ga", "N", "Ga", "N", "Ga", "N", "Ga", "N", "Ga", "N", "Ga", "N", "Ga", "N", "Ga", "N", "Ga", "N", "Ga", "N", "Al", "N", "Ga", "N", "Ga", "N", "Ga", "N", "Ga", "N", "Ga", "N", "Ga", "N", "Ga", "N", "Al", "N", "Ga", "N", "Ga", "N", "Ga", "N", "Ga", "N", "Al", "N", "Ga", "N", "Ga", "N", "Al", "N", "Ga", "N", "Ga", "N", "Ga", "N", "Al", "N", "Ga", "N", "Ga", "N", "Al", "N"], "positions_A": [[0.0, 1.836, 1.288], [0.0, 1.837, 3.24], [1.592, 0.918, 3.872], [1.591, 0.921, 0.649], [0.0, 1.838, 6.465], [0.0, 1.839, 8.424], [1.591, 0.919, 9.063], [1.592, 0.919, 5.829], [-0.0, 1.837, 11.658], [-0.0, 1.835, 13.614], [1.592, 0.922, 14.262], [1.591, 0.919, 11.019], [-1.599, 4.589, 1.274], [-1.594, 4.592, 3.232], [0.0, 3.676, 3.869], [0.0, 3.671, 0.654], [-1.59, 4.593, 6.469], [-1.591, 4.593, 8.426], [0.0, 3.675, 9.066], [0.0, 3.676, 5.827], [-1.591, 4.596, 11.66], [-1.591, 4.597, 13.619], [-0.0, 3.673, 14.252], [-0.0, 3.675, 11.023], [3.182, 1.844, 1.28], [3.182, 1.84, 3.236], [4.772, 0.918, 3.872], [4.773, 0.921, 0.649], [3.182, 1.838, 6.469], [3.182, 1.838, 8.426], [4.774, 0.919, 9.063], [4.772, 0.919, 5.829], [3.182, 1.836, 11.656], [3.182, 1.834, 13.61], [4.772, 0.922, 14.262], [4.773, 0.919, 11.019], [1.599, 4.589, 1.274], [1.594, 4.592, 3.232], [3.182, 3.675, 3.877], [3.182, 3.67, 0.599], [1.59, 4.593, 6.469], [1.591, 4.593, 8.426], [3.182, 3.676, 9.066], [3.182, 3.675, 5.833], [1.591, 4.596, 11.66], [1.591, 4.597, 13.619], [3.182, 3.671, 14.248], [3.182, 3.676, 11.023], [-0.0, 1.835, 16.808], [-0.0, 1.837, 18.697], [1.591, 0.924, 19.359], [1.593, 0.958, 16.228], [-0.0, 1.834, 21.955], [0.0, 1.834, 23.906], [1.593, 0.921, 24.545], [1.59, 0.92, 21.312], [-1.594, 4.591, 16.819], [-1.626, 4.571, 18.773], [-0.0, 3.667, 19.372], [-0.0, 3.635, 16.206], [-1.598, 4.591, 21.941], [-1.593, 4.595, 23.902], [0.0, 3.674, 24.535], [-0.0, 3.671, 21.324], [3.182, 1.838, 16.818], [3.182, 1.879, 18.717], [4.772, 0.924, 19.359], [4.771, 0.958, 16.228], [3.182, 1.841, 21.941], [3.182, 1.837, 23.895], [4.771, 0.921, 24.545], [4.773, 0.92, 21.312], [1.594, 4.591, 16.819], [1.626, 4.571, 18.773], [3.182, 3.667, 19.367], [3.182, 3.632, 16.197], [1.598, 4.591, 21.941], [1.593, 4.595, 23.902], [3.182, 3.671, 24.538], [3.182, 3.671, 21.265], [0.0, 1.834, 27.088], [0.0, 1.836, 28.977], [1.592, 0.925, 29.644], [1.594, 0.958, 26.511], [-1.593, 4.592, 27.105], [-1.627, 4.572, 29.057], [0.0, 3.667, 29.652], [-0.0, 3.636, 26.491], [3.182, 1.837, 27.101], [3.182, 1.879, 28.999], [4.772, 0.925, 29.644], [4.77, 0.958, 26.511], [1.593, 4.592, 27.105], [1.627, 4.572, 29.057], [3.182, 3.666, 29.647], [3.182, 3.632, 26.487]]}, "run_times": ["r²SCAN+rVV10 relaxation of a strained layer in VASP, 2 runs (4 to 32 atoms): 84 to 2,095 s each on 16 vCPUs (Intel Xeon).", "r²SCAN and HSE06 levels of a strained layer in VASP, 2 runs (4 to 32 atoms): 319 to 1,889 s each on 16 vCPUs (AMD EPYC).", "r²SCAN levels of a strained layer, without and with spin–orbit coupling, in VASP, 2 runs (4 to 32 atoms): 88 to 968 s each on 16 vCPUs (AMD EPYC, Intel Xeon).", "r²SCAN relaxation of the superlattice in VASP, 2 runs (96 atoms): 850 to 929 s each on 60 vCPUs (Intel Xeon)."]}